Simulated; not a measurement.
{"formula": "BaCuTiS3", "space_group": "Cmcm", "property": "lattice thermal conductivity", "of": {"temperature_K": 600}, "method": {"name": "the phonons' Boltzmann equation with three-phonon, four-phonon and isotope scattering but none by spins, and wave-like tunnelling between branches, on forces from r²SCAN", "program": "The DFT code, phono3py 4.13 and FourPhonon 1.3, with our own scripts for the force constants", "known_error": "In our tests near 300 K, some in PBEsol, crystals that were too anharmonic for this method or had imaginary modes came out at 0.3 to 4 times the measured value."}, "notes": ["The crystal is taken as perfectly ordered, and any mixing of its elements on one kind of site, as in a solid solution, would usually lower the conductivity, and greatly if their masses differ widely.", "The forces are those of the ferromagnetic state that was calculated, at 0 K. Heat that the spins carry is left out, and so is their scattering of phonons. That scattering would lower the lattice's part, above all where the spins are disordered. In our test at 300 K, MnF₂, MnO and MnTe, and NiO and Fe₂O₃ with a U, came out at 0.7 to 1.4 times their measured conductivities, but Cr₂O₃ at 3.4 times.", "An element's sites are numbered in the order in which the structure lists them.", "Wavevectors q are in the reciprocal axes of the conventional cell.", "The remaining notes are on the crystal's structure and ground state.", "r²SCAN can choose the wrong magnetic order, or give one to a crystal that really has none."], "caution": "Some of these results are doubtful; see the notes after them.", "structure": {"cell": {"a": 3.868, "b": 13.357, "c": 9.533}, "sites": [["Ba", "4c", 0, 0.251, 0.25], ["Cu", "4c", 0, 0.5306, 0.25], ["Ti", "4a", 0, 0, 0], ["S", "4c", 0, 0.9366, 0.25], ["S", "8f", 0, 0.3767, 0.5497]], "relaxed_in": "r²SCAN", "starting_structure": "a calculated one from the Alexandria database"}, "values": {"conductivity_W_per_m_K": null}, "ground_state": {"method": "r²SCAN", "program": "dft", "energy_above_hull_meV_per_atom": 44, "magnetic_order": "ferromagnetic", "kind_of_order_is_decided_in_this_method": false}, "notes_on_the_results": {"notes": ["The conductivity isn't settled, since in displacements as large as thermal motion's at 600 K the cubic forces are 30.3% of the harmonic ones, and we trust force constants of the lattice at rest only up to 30%. Its phonons' widths are on average 5.2% of their frequencies. The fitted force constants give no imaginary phonon.", "The solution itself came to 1.53 W/(m K), as a mean over directions. That and the figures below may be far off, and count as no values. In our tests, crystals that were too anharmonic mostly came out at 0.4 to 0.9 times their measured conductivities, but CuI at 4 times. The force constants were fitted to the forces in 118 randomly displaced supercells, with Born charges found by perturbation theory with PBEsol+U, on the crystal as relaxed in that, with a U of 4 eV on Ti.", "By direction, the solution came to 1.83 W/(m K) along a, 1.28 along b and 1.48 along c.", "The heat capacity is 1.98 MJ/(m³ K). In displacements as large as classical thermal motion's, the cubic forces are 30% of the harmonic ones. The strongest bonds set that figure, which says little of a loosely held atom. Over all the modes, most of which carry little heat, the phonons' widths are on average 5.2% of their frequencies. Four-phonon collisions make 16% of the scattering of those that carry the heat.", "Half of the heat is carried by phonons below 57 cm⁻¹, and nine tenths below 155, in a spectrum that reaches 327. Half is carried by free paths of over 9.6 nm, in modes that hold 1.4% of the heat capacity. Half is carried by phonons that are faster than 2.5 km/s, and half by those that live longer than 4.0 ps. These medians follow whichever modes still carry the heat, so more scattering can raise them.", "By frequency, 30% of the heat is carried below 40 cm⁻¹, and from there, in steps of 20 cm⁻¹, the shares are 22, 15, 11, 6, 4, 5, 2 and 2%, with 4% above 200. By branch, counted from the lowest at each wavevector, the first 6 carry 16, 19, 24, 3, 6 and 4%, and the other 30 together 27%.", "These are the 8 modes with the largest shares of the heat on this mesh of 750 wavevectors, each with its number of equivalent wavevectors, its frequency, speed and lifetime, and their joint share: branch 3 at q = (0, 1/5, 0), ×2, 24 cm⁻¹, 4.7 km/s, 35 ps, 3.8%; branch 3 at q = (1/15, 0, 0), ×2, 30 cm⁻¹, 5.0 km/s, 17 ps, 2.6%; branch 2 at q = (1/15, 1/5, 0), ×4, 21 cm⁻¹, 2.7 km/s, 35 ps, 2.5%; branch 3 at q = (1/15, 1/5, 0), ×4, 40 cm⁻¹, 5.0 km/s, 7.3 ps, 1.9%; branch 3 at q = (1/15, 1/5, 1/5), ×8, 50 cm⁻¹, 4.2 km/s, 4.7 ps, 1.7%; branch 3 at q = (0, 0, 1/5), ×2, 38 cm⁻¹, 4.8 km/s, 9.5 ps, 1.7%; branch 3 at q = (0, 1/5, 1/5), ×4, 42 cm⁻¹, 4.4 km/s, 6.2 ps, 1.4%; branch 1 at q = (1/15, 1/5, 1/5), ×8, 28 cm⁻¹, 2.5 km/s, 11 ps, 1.4%. The modes nearest Γ also stand for the longer waves that the mesh misses, so their shares, and those of the lowest frequencies, depend on the mesh. The four-phonon rates are sampled at random, so the lifetime and share of a mode that is scattered mostly that way can be far off.", "It would be 19% higher without four-phonon scattering, the same with one isotope of each element, and the same by relaxation times, which treat every collision as resisting the flow. Tunnelling between modes gives 13% of it, or 0.20 W/(m K), which is left out of the shares of the heat above. Our own correction for the longest sound waves, which phono3py's mesh samples poorly, gives 9% of the conductivity. In grains of 100 nm, whose walls scatter every phonon, it is 1.32 W/(m K), or 86% as much. That includes 0.20 W/(m K) of tunnelling, which was calculated again with the walls' scattering added to the modes' widths. Of the heat in those grains, tunnelling aside, half is carried below 64 cm⁻¹ and nine tenths below 156, and the lowest three branches carry 53%. With tunnelling, the conductivity within such a grain is 1.59 W/(m K) along a, 1.03 along b and 1.33 along c. Tunnelling isn't calculated again for the mean values without four-phonon scattering and with one isotope of each element, but is held at 0.20 W/(m K).", "By the fitted force constants, the lowest optical mode at Γ is 66 cm⁻¹, moving the atoms mostly along a, with 68% of its kinetic energy on Ba and 24% on Cu; and the lowest mode of the waves that double the cell, at q = (0, 0, 1/2), is 44 cm⁻¹, moving the atoms mostly along b, with 49% of its kinetic energy on Ba, 23% on S (15% on S2) and 18% on Cu. A mode can be low because its atoms are heavy, so these shares needn't show which atom is held most loosely.", "At 600 K its phonons are strongly damped. Heat then also shifts their frequencies, which is left out, and can change the value by a third or more.", "A separate calculation of its harmonic spectrum, by frozen waves, found no imaginary mode at its own wavevectors.", "The remaining notes are on the crystal's structure and ground state.", "The magnetic order is undecided, since the lowest states are too close to rank with confidence.", "Without a U, the gap in r²SCAN of a compound with moments on an open d shell can be several times too narrow."]}, "run_times": {"this_property": ["Drawing of randomly displaced supercells: 1 s on 4 vCPUs (AMD EPYC).", "r²SCAN single point, 122 runs (spin-polarised): from 37 s (36 atoms, 3×3×3 k-mesh) to 4.0 min (60 atoms, 3×3×3 k-mesh) on 16 vCPUs (AMD EPYC), summing to 3.2 h.", "PBEsol+U single point, 5 runs (12 atoms, spin-polarised): from 9 s (24 k-points, light settings) to 33 s (160 k-points) on 4 vCPUs (AMD EPYC), summing to 79 s.", "PBEsol+U search for the lowest filling of the orbitals, 2 runs (12 atoms, 12 k-points, spin-polarised, light settings): 8 to 48 s each on 4 vCPUs (AMD EPYC).", "PBEsol+U relaxation (12 atoms, 48 k-points, spin-polarised, 6 steps): 34 s on 4 vCPUs (AMD EPYC).", "PBEsol+U single point with band energies (12 atoms, 160 k-points, bands at 83 k-points, spin-polarised): 19 s on 16 vCPUs (AMD EPYC).", "PBEsol+U single point with band energies, 2 runs (12 atoms, 160 k-points, spin-polarised): 31 s (bands at 10 k-points) and 35 s (bands at 29 k-points) on 4 vCPUs (AMD EPYC).", "PBEsol+U DFPT permittivity and Born charges with their ground state (12 atoms, 120 k-points, further k-points of its own for the field's response, spin-polarised): 1.7 min on 16 vCPUs (AMD EPYC).", "phono3py and FourPhonon, phonon Boltzmann transport with three-phonon scattering and randomly sampled four-phonon processes, after a fit of force constants to given forces (12 atoms, 750 three-phonon q-points): 4.6 min on 16 vCPUs (AMD EPYC).", "Together these used 53 vCPU-hours."]}}